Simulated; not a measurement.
{"formula": "LaTe", "space_group": "Fm-3m", "property": "the elastic constants, and the bulk, shear and Young's moduli", "method": {"name": "small strains, starting from the crystal as relaxed in r²SCAN", "program": "VASP 6.6.1", "run_in": "r²SCAN", "as_run": ["VASP strained the relaxed crystal, in r²SCAN."], "in_general": "The cell is strained slightly along each independent direction, its atoms are relaxed, and the elastic constants are read from the stresses, in the ground state's own method and magnetic order. The moduli are Hill's means for a dense polycrystal at 0 K. They say how a perfect crystal gives at first, and nothing of when it yields or breaks. Our DFT code, VASP or ABINIT gives the forces and stresses, and our own scripts fit the constants to them. Outside our DFT code they also relax the atoms, and they correct VASP's stress for its cutoff."}, "notes": ["VASP strained the relaxed crystal, in r²SCAN."], "caution": "Some of these results are doubtful; see the notes after them.", "structure": {"cell": {"a": 6.493}, "sites": [["La", "4a", 0, 0, 0], ["Te", "4b", 0.5, 0.5, 0.5]], "relaxed_in": "r²SCAN", "starting_structure": "a measured one from the Crystallography Open Database"}, "values": {"bulk_modulus_in_GPa": 58, "shear_modulus_in_GPa": 23, "Young's_modulus_in_GPa": 61}, "notes_on_the_results": {"notes": ["Elastic constants in GPa (atoms relaxed under strains of about 2%): C₁₁ = 145, C₁₂ = 14.8, C₄₄ = 9.6.", "A polycrystal, by Hill's mean: bulk modulus 58.3 GPa, shear modulus 23.2 GPa, Young's modulus 61.5 GPa, Poisson's ratio 0.32. The crystal is so anisotropic that the mean is only a rough guide, since Reuss's and Voigt's bounds put the shear modulus between 14.5 and 31.9 GPa."]}, "run_times": {"this_calculation": ["The learned potential PET-OMat, finite-difference Hessian to precondition DFT's relaxation, 2 runs (2 atoms): 2 s each on 4 vCPUs (AMD EPYC).", "VASP, r²SCAN relaxation in a fixed cell for the elastic constants, 2 runs (2 atoms, 18×18×18 k-mesh, 1 step): 2.7 to 2.8 min each on 16 vCPUs (AMD EPYC).", "Together these used 89 vCPU-minutes."]}}